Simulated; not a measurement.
{"formula": "CuAlCr4Te8", "space_group": "F-43m", "property": "relaxed structure and formation energy", "method": {"name": "r²SCAN+rVV10", "program": "dft", "known_error": "On compounds with a large volume per atom in our tests, it missed measured formation enthalpies by 0.06 eV per atom and volumes by 1.7% on average. Its competing phases and elements may have used any of our builds. Put on one zero, their energies agreed within 0.13 meV per atom in nine of ten, but about one magnetic run in fifty ended in another state."}, "notes": ["A learned potential took the relaxation's first steps, and DFT finished it. No distortion of lower symmetry was looked for, except any that an order of spins or orbitals brings, so the crystal may be unstable against one.", "The values with spin–orbit coupling rest on a further run, with no atom moved and the spins started along c. All the others leave it out.", "The hull is built from a list of measured and predicted phases of these elements, in the same method. Most of those were relaxed by a learned potential and then loosely by DFT, which in a few left the potential's cell as it was.", "In our tests the cohesive energies of 22 transition metals missed by 0.4 eV per atom on average, and a compound carries its elements' errors in proportion.", "A label such as Te1 counts that element's sites, in the structure's order.", "Our list of phases has no other structure of this formula, so none was compared.", "Its gap is called direct or indirect in the zone of the magnetic cell, which is twice as large as the crystal's primitive cell and folds its bands.", "Its band edges weren't searched for again with spin–orbit coupling, so its gap with that may be too wide. Its two gaps alone don't show whether spin–orbit coupling has inverted the bands.", "Without a U, the gap in r²SCAN+rVV10 of a compound with moments on an open d shell can be several times too narrow.", "With spin–orbit coupling a gap in r²SCAN+rVV10 is usually too narrow, unless the bands are inverted, so it needn't be nearer the real one than the gap without.", "r²SCAN+rVV10 can choose the wrong magnetic order, or give one to a crystal that really has none."], "caution": "Some of these results are doubtful; see the notes after them.", "values": {"formation_energy_eV_per_atom": -0.441, "energy_above_hull_meV_per_atom": 0, "cohesive_energy_eV_per_atom": 3.51, "band_gap_eV": 0.39, "gap_is_direct": false, "least_direct_gap_eV": 0.52, "density_g_per_cm3": 6.06, "volume_Å3_per_atom": 25.8, "magnetic_order": "antiferromagnetic", "kind_of_order_is_decided_in_this_method": false, "net_moment_μB_per_formula_unit": 0.0, "formation_energy_with_spin_orbit_eV_per_atom": -0.433, "band_gap_with_spin_orbit_eV": 0.12, "dimensions_of_bonding": 3, "is_polar": false, "nearest_neighbours_Å": {"Cu–Te": 2.59, "Al–Te": 2.62, "Cr–Te": 2.71}, "neighbours": {"Cu": "4 Te at 2.59 Å [CuTe₄ tetrahedron]", "Al": "4 Te at 2.62 Å [AlTe₄ tetrahedron]", "Cr": "6 Te (3 at 2.71 and 3 at 2.77 Å) [CrTe₆ octahedron, angles 84 to 94°]", "Te1": "1 Al at 2.62 Å and 3 Cr at 2.77 Å", "Te2": "1 Cu at 2.59 Å and 3 Cr at 2.71 Å"}, "shortest_distances_of_other_pairs_Å": {"Cr–Cr": 3.89}, "lowest_mixture_of_other_formulas": [{"formula": "Cr2Te3", "space_group": "P-31c", "share_of_atoms": 0.714, "formation_energy_eV_per_atom": -0.454, "structure_is_from": "the Materials Project"}, {"formula": "CuAlTe2", "space_group": "I-42d", "share_of_atoms": 0.286, "formation_energy_eV_per_atom": -0.398, "structure_is_from": "the Materials Project"}], "energy_above_that_mixture_meV_per_atom": -3}, "structure": {"cell": {"a": 11.305}, "sites": [["Cu", "4a", 0, 0, 0], ["Al", "4c", 0.25, 0.25, 0.25], ["Cr", "16e", 0.6285, 0.6285, 0.6285], ["Te", "16e", 0.384, 0.384, 0.384], ["Te", "16e", 0.8679, 0.8679, 0.8679]], "relaxed_in": "r²SCAN+rVV10", "before_relaxation": {"source": "a calculated one, made by putting other elements into a structure from the Materials Project or the Crystallography Open Database and relaxing it with the learned potential PET-OMat", "space_group": "F-43m", "cell": {"a": 11.365}, "sites": [["Cu", "4a", 0, 0, 0], ["Al", "4c", 0.25, 0.25, 0.25], ["Cr", "16e", 0.6283, 0.6283, 0.6283], ["Te", "16e", 0.3851, 0.3851, 0.3851], ["Te", "16e", 0.8673, 0.8673, 0.8673]]}}, "notes_on_the_results": {"notes": ["Through its 4 Te, Cu shares corners with 12 Cr. Through its 4 Te, Al shares corners with 12 Cr. Through its 6 Te, Cr shares edges with 6 Cr, and corners with 3 Cu and 3 Al.", "The formation energy is relative to fcc Cu, fcc Al, antiferromagnetic bcc Cr and trigonal Te.", "The relaxed crystal is itself among the listed phases, one built by analogy with a form of CuAlCr₄Se₈.", "The magnetic order is undecided, since the lowest states are too close to rank with confidence.", "The gap depends on the order: in r²SCAN+rVV10 and on the same k-points, another state, with a net moment of 12.0 μB per formula unit, has no gap."]}, "run_times": {"relaxation_and_ground_state": ["The learned potential PET-OMat, first guess at the structure, which DFT may not use (14 atoms): 6 s on 4 vCPUs (AMD EPYC).", "r²SCAN+rVV10 single point, 9 runs (spin-polarised): from 14 s (14 atoms, 3×3×3 k-mesh) to 2.5 min (14 atoms, 5×5×5 k-mesh, light settings) on 4 vCPUs, summing to 7.8 min.", "r²SCAN+rVV10 single point, 2 runs (28 atoms, 64 k-points, spin-polarised, light settings): 20 to 45 s each on 16 vCPUs (AMD EPYC).", "r²SCAN+rVV10 single point (28 atoms, 216 k-points, spin-polarised): 5 s on one H100 GPU.", "r²SCAN+rVV10 relaxation (14 atoms, 5×5×5 k-mesh, spin-polarised, 5 steps): 4 s on one H100 GPU.", "r²SCAN+rVV10 single point with band energies, 2 runs (28 atoms, 216 k-points, spin-polarised): 2.6 min (bands at 43 k-points) and 2.6 min (bands at 6 k-points) on 16 vCPUs.", "r²SCAN+rVV10 single point with band energies (28 atoms, 36 k-points, bands at 10 k-points, spin-polarised): 76 s on 4 vCPUs (AMD EPYC 9R45).", "r²SCAN+rVV10+SOC single point with band energies (28 atoms, 36 k-points, bands at 10 k-points): 28 s on one H100 GPU.", "Together these used 2.3 vCPU-hours and 38 s of an H100."]}}